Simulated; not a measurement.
{"formula": "Cd3BeTe4", "space_group": "I-42m", "property": "point defect", "of": {"defect": "Be vacancy"}, "method": {"name": "HSE06 supercell at one k-point, with the atoms held where r²SCAN+rVV10 left them after a search in PBEsol, and corrected for its size", "program": "VASP 6.6.1, with our DFT code for the band gap and the permittivities, and pydefect 0.10.1 for the correction"}, "notes": ["Charges from +2 to −2 were calculated, in a supercell of 48 atoms whose images lie 11.8 Å apart. There, at one mean-value k-point, away from Γ, VASP relaxed 24 defect structures with PBEsol, and then, with r²SCAN+rVV10, the best at each charge that the defect held. A relaxation stops, often at its first step in the second functional, once it is predicted to gain under 4 meV more in the first or 8 meV in the second, and that gain is counted. One that runs out of steps may have up to 50 meV left. The size correction (after Kumagai and Oba) uses a static permittivity of 10.1 to 10.4 by axis.", "The remaining notes are on the crystal's structure and ground state.", "The gap in r²SCAN+rVV10 is typically 20 to 30% too narrow, by our tests.", "With spin–orbit coupling a gap in r²SCAN+rVV10 is usually too narrow, so it needn't be nearer the real one than the gap without."], "caution": "Some of these results are doubtful; see the notes after them.", "values": {"host_band_gap_eV": 2.07, "stable_charges": [2, 0, -1, -2], "further_charges_may_be_stable": true, "transition_levels": [{"charges": "+2/0", "above_valence_band_eV": 0.11, "below_conduction_band_eV": 1.96}, {"charges": "0/-1", "above_valence_band_eV": null, "below_conduction_band_eV": null}, {"charges": "-1/-2", "above_valence_band_eV": null, "below_conduction_band_eV": null}]}, "structure": {"cell": {"a": 6.305, "c": 12.496}, "sites": [["Cd", "2a", 0, 0, 0], ["Cd", "4d", 0, 0.5, 0.25], ["Be", "2b", 0, 0, 0.5], ["Te", "8i", 0.2248, 0.2248, 0.3857]], "relaxed_in": "r²SCAN+rVV10", "starting_structure": "a calculated one from the Alexandria database"}, "ground_state": {"method": "r²SCAN+rVV10", "program": "our DFT code", "energy_above_hull_meV_per_atom": 15, "magnetic_order": "none"}, "notes_on_the_results": {"notes": ["VASP then ran HSE06 on four of the defect's structures and on the perfect cell, with the atoms held. Those are the states that were stable in r²SCAN or might become so, and the hybrid hasn't tested any other charge. The valence-band top is the perfect cell's highest level, moved by r²SCAN's step from its k-point to the true top, and the gap of 2.1 eV is HSE06's by our DFT code. These values leave out spin–orbit coupling, which narrows the ground state's gap by 0.27 eV.", "A carrier is widely spread in the hybrid. In so small a cell its exchange with itself and the size correction then make its level too deep, so that isn't settled. In our tests such acceptors came out 0.15 to 0.35 eV deeper than measured.", "As the Fermi level rises through the gap, the defect's charge goes from +2 to 0, then −1, then −2. (+2/0) lies 0.11 eV above the valence-band top and 1.96 eV below the conduction-band bottom. It takes more than one electron at once, and there the charge +1 lies at most 0.11 eV higher (which is what a free hole adds to the charge of 0), so the size of any negative U isn't known. (0/−1) isn't settled, and came out 0.51 eV above the valence-band top and 1.55 eV below the conduction-band bottom. (−1/−2) isn't settled, and came out 0.68 eV above the valence-band top and 1.39 eV below the conduction-band bottom.", "Counting from the valence-band top, the study from r²SCAN+rVV10's energies, in the same gap, has (0/−1) at 0.39 eV; (−1/−2) at 0.55 eV.", "At a charge of −2, its 4 nearest Te (at first 2.46 Å away) move about 0.1 Å inwards. At a charge of −1, with one unpaired electron and 37% of the atoms' spin on two Te, its 4 nearest Te (at first 2.46 Å away) move about 0.1 Å inwards. At a charge of 0, its 4 nearest Te (at first 2.46 Å away) move by up to 0.4 Å inwards, and two Te have formed a bond of 2.82 Å. At a charge of +2, its 4 nearest Te (at first 2.46 Å away) move about 0.35 Å inwards, and 4 atoms have between them formed 2 Te–Te bonds of 2.82 to 2.85 Å.", "At a charge of −1 a carrier has a wide orbital, which in so small a cell gains up to 0.09 eV too much by exchange with itself, so it may be bound that much less.", "At a charge of 0 or above, the vacancy's holes can bond the anions around it in many ways. So further starting structures brought those anions together, or moved one towards the empty site. The most promising new structures, if any, were also relaxed in r²SCAN+rVV10, and count where it finds them clearly lower. A still lower one isn't ruled out. That near the valence-band top, and at so high a charge, (+2/0) may not lie in the gap at all, given the error of the correction for the cell's size."], "on_the_method": {"known_error": "This sort of defect wasn't checked systematically, but donors' levels deeper than 0.1 eV were 0.3 eV from measured ones on average, and anion vacancies' 0.5 eV."}}, "run_times": {"this_property": ["Our DFT code, r²SCAN single point, 2 runs (8 atoms): 8 s (36 k-points) and 11 s (147 k-points) on 4 vCPUs (AMD EPYC).", "Our DFT code, r²SCAN single point with band energies, 2 runs (8 atoms, 36 k-points): 7 s (bands at 3 k-points) and 16 s (bands at 39 k-points) on 4 vCPUs (AMD EPYC).", "Our DFT code, HSE06 single point with band energies (8 atoms, 75 k-points, bands at 2 k-points): 69 s on 16 vCPUs (AMD EPYC).", "Our DFT code, r²SCAN single point with band energies (8 atoms, 75 k-points, bands at 4 k-points): 9 s on 4 vCPUs (AMD EPYC).", "Our DFT code, r²SCAN DFPT Γ-point phonons, permittivity and Born charges with their ground state (8 atoms, 75 k-points, 6×6×6 k-mesh for the density and further k-points of its own for the field's response): 51 s on 16 vCPUs (AMD EPYC).", "pydefect, finite-size charge corrections, 27 runs: 1 to 3 s each on 4 vCPUs, summing to 54 s.", "Its runs, timed or not, include those on the perfect crystal, and the semilocal search for the defect's structures."]}}